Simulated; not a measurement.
{"formula": "SrMg2NiF8", "space_group": "Cmmm", "property": "relaxed structure and formation energy", "method": {"name": "r²SCAN+U (U = 2.4 eV on Ni)", "program": "dft", "known_error": "On oxides and halides with a U in our tests, it missed measured formation enthalpies by 0.03 eV per atom and volumes by 1% on average. Its competing phases and elements may have used any of our builds. Put on one zero, their energies agreed within 0.13 meV per atom in nine of ten, but about one magnetic run in fifty ended in another state."}, "notes": ["A learned potential took the relaxation's first steps, and DFT finished it. No distortion of lower symmetry was looked for, except any that an order of spins or orbitals brings, so the crystal may be unstable against one.", "The hull is built from a list of measured and predicted phases of these elements, in the same method. Most of those were relaxed by a learned potential and then loosely by DFT, which in a few left the potential's cell as it was.", "The energies of the metals with a U, and of O₂, F₂ and Cl₂, each have a shift that is fitted to measured formation enthalpies.", "In our tests on fluorides of Cr and Co, the method favoured the metal's higher valence by about 0.2 eV per metal atom, which bears on the energy above the hull.", "A label such as F1 counts that element's sites, in the structure's order.", "The formation energy is relative to fcc Sr (ferromagnetic in r²SCAN, unlike the real metal; the moments lower that metal by about 8 meV per Sr atom), hcp Mg, Ni's fitted energy and F₂'s fitted energy.", "Our list of phases has no other structure of this formula, so none was compared.", "Its gap is called direct or indirect in the zone of the magnetic cell, which is twice as large as the crystal's primitive cell and folds its bands.", "In our tests on five chlorides and bromides, the gap in r²SCAN with a U was up to 1.5 eV too narrow. We have tested no fluoride, whose gap may be several eV too narrow.", "r²SCAN+U can choose the wrong magnetic order, or give one to a crystal that really has none."], "caution": "Some of these results are doubtful; see the notes after them.", "structure": {"cell": {"a": 6.789, "b": 7, "c": 6.477}, "sites": [["Sr", "2a", 0, 0, 0], ["Mg", "4l", 0, 0.5, 0.2648], ["Ni", "2d", 0, 0, 0.5], ["F", "4i", 0, 0.3327, 0], ["F", "4j", 0, 0.3014, 0.5], ["F", "8o", 0.2129, 0, 0.2864]], "relaxed_in": "r²SCAN+U (U = 2.4 eV on Ni)", "before_relaxation": {"source": "a calculated one from the Alexandria database", "space_group": "Cmmm", "cell": {"a": 6.859, "b": 7.082, "c": 6.567}, "sites": [["Sr", "2a", 0, 0, 0], ["Mg", "4l", 0, 0.5, 0.2639], ["Ni", "2d", 0, 0, 0.5], ["F", "4i", 0, 0.332, 0], ["F", "4j", 0, 0.3015, 0.5], ["F", "8o", 0.2118, 0, 0.2856]]}}, "values": {"formation_energy_eV_per_atom": -3.471, "energy_above_hull_meV_per_atom": 94, "band_gap_eV": 5.36, "gap_is_direct": true, "least_direct_gap_eV": 5.36, "density_g_per_cm3": 3.74, "volume_Å3_per_atom": 12.82, "magnetic_order": "antiferromagnetic", "kind_of_order_is_decided_in_this_method": false, "net_moment_μB_per_formula_unit": 0.0, "dimensions_of_bonding": 3, "is_polar": false, "nearest_neighbours_Å": {"Mg–F": 1.95, "Ni–F": 2.0, "Sr–F": 2.33}, "neighbours": {"Sr": "6 F (2 at 2.33 and 4 at 2.35 Å) [SrF₆ octahedron, angles 76 to 104°]", "Mg": "6 F (2 at 1.95, 2 at 2.06 and 2 at 2.08 Å) [MgF₆ octahedron, angles 69 to 103°]", "Ni": "6 F (4 at 2.00 and 2 at 2.11 Å) [NiF₆ octahedron]", "F1": "2 Mg at 2.08 Å (111° apart) and 1 Sr at 2.33 Å", "F2": "2 Mg at 2.06 Å and 1 Ni at 2.11 Å", "F3": "1 Mg at 1.95 Å, 1 Ni at 2.00 Å and 1 Sr at 2.35 Å"}, "shortest_distances_of_other_pairs_Å": {"Mg–Mg": 3.05, "Sr–Ni": 3.24, "Mg–Ni": 3.72, "Sr–Mg": 3.8}, "lowest_mixture_of_other_formulas": [{"formula": "MgF2", "space_group": "P4_2/mnm", "share_of_atoms": 0.5, "formation_energy_eV_per_atom": -3.849, "structure_is_from": "the Materials Project"}, {"formula": "NiF2", "space_group": "P4_2/mnm", "share_of_atoms": 0.25, "formation_energy_eV_per_atom": -2.309, "structure_is_from": "the Materials Project"}, {"formula": "SrF2", "space_group": "Fm-3m", "share_of_atoms": 0.25, "formation_energy_eV_per_atom": -4.254, "structure_is_from": "the Materials Project"}], "energy_above_that_mixture_meV_per_atom": 94}, "notes_on_the_results": {"notes": ["The lowest orders that were compared lie within 1 meV per magnetic atom of each other, so in this method the crystal would order only below about 10 K, if at all, unless other pairs of spins couple more strongly.", "Through its 6 F, Sr shares edges with 2 Ni, and corners with 8 Mg. Through its 6 F, Mg shares edges with 2 Mg, and corners with 4 Sr and 4 Ni. Through its 6 F, Ni shares edges with 2 Sr, and corners with 8 Mg.", "The magnetic order is undecided, since the lowest states are too close to rank with confidence.", "The gap depends on the order: in r²SCAN+U and on the same k-points, another state, with a net moment of 2.0 μB per formula unit, has a gap that is 0.14 eV narrower.", "Occupations of the d shells' natural orbitals, out of 1 for each spin, with U = 2.4 eV on Ni: Ni, majority 1.00 × 5 and minority 1.00 × 3, 0.10, 0.09."]}, "run_times": {"relaxation_and_ground_state": ["The learned potential PET-OMat, first guess at the structure, which DFT may not use (12 atoms): 17 s on 4 vCPUs (AMD EPYC).", "r²SCAN+U single point, 10 runs: from 7 s (12 atoms, 72 k-points, light settings) to 21 s (12 atoms, 256 k-points, spin-polarised) on 4 vCPUs (AMD EPYC), summing to 2.3 min.", "r²SCAN+U single point (24 atoms, 128 k-points, spin-polarised): 16 s on 16 vCPUs (AMD EPYC).", "r²SCAN+U relaxation (12 atoms, 72 k-points, spin-polarised, 5 steps): 11 s on 16 vCPUs (AMD EPYC).", "r²SCAN+U single point with band energies, 2 runs (24 atoms, 128 k-points, spin-polarised): 24 s (bands at 27 k-points) and 52 s (bands at 93 k-points) on 16 vCPUs (AMD EPYC).", "Together these used 38 vCPU-minutes."]}}